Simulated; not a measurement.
{"formula": "Sn4GeTe5", "space_group": "I4", "property": "spontaneous polarisation and its reversal", "method": {"name": "r²SCAN+rVV10, with a search for a non-polar structure from which the Berry phase could be followed, at 0 K", "program": "The DFT code, with our own scripts for that search", "known_error": "In our tests on eight crystals a second program repeated the reference's energy within about 4 meV per atom, but those references all had sound paths to their crystals, and lay less than 200 meV per atom above them."}, "notes": ["The reference was relaxed with its symmetry held, and is given with its own axes, origin and order of sites.", "Of three far references that were found, DFT was given only the two that a learned potential, PET-OMat, chose after relaxing each itself. No value here is the potential's.", "References were sought only in the crystal's primitive cell. An antipolar order that needs a larger cell wasn't tried, and could lie far lower, even below the crystal.", "Where a cation has a lone pair, as Pb, Bi and Sn can, r²SCAN can greatly overstate the polar distortion, as it did in PbTiO₃ and Sn₂P₂S₆.", "Spin–orbit coupling, which the path leaves out, may narrow the gap along it, and if it closes the gap the polarisation doesn't hold.", "The remaining notes are on the crystal's structure and ground state.", "The ground state's two gaps alone don't show whether spin–orbit coupling has inverted the bands.", "With spin–orbit coupling a gap in r²SCAN+rVV10 is usually too narrow, unless the bands are inverted, so it needn't be nearer the real one than the gap without."], "caution": "Some of these results are doubtful; see the notes after them.", "structure": {"cell": {"a": 9.896, "c": 6.312}, "sites": [["Sn", "8c", 0.0972, 0.3013, 0], ["Ge", "2a", 0, 0, 0.4776], ["Te", "2a", 0, 0, 0.0379], ["Te", "8c", 0.0982, 0.2906, 0.5213]], "relaxed_in": "r²SCAN+rVV10", "starting_structure": "a calculated one from the Alexandria database"}, "values": {"spontaneous_polarisation_μC_per_cm2": null, "switching_barrier_upper_bound_meV_per_atom": null, "polar_well_depth_upper_bound_meV_per_atom": 5.3, "ideal_switching_field_upper_bound_MV_per_cm": null, "reference_energy_above_the_crystal_meV_per_atom": 5.3, "reference_structure": {"space_group": "I4/m", "cell": {"a": 9.886, "c": 6.259}, "sites": [["Sn", "8h", 0.2004, 0.402, 0], ["Ge", "2a", 0, 0, 0], ["Te", "2b", 0, 0, 0.5], ["Te", "8h", 0.0982, 0.7101, 0]]}}, "ground_state": {"method": "r²SCAN+rVV10", "program": "dft", "energy_above_hull_meV_per_atom": 15, "magnetic_order": "none"}, "notes_on_the_results": {"notes": ["No firm polarisation or barrier is given. The reference is a non-polar structure halfway to the reversed crystal, but it has no gap, or one under 0.15 eV, in r²SCAN+rVV10 (whose gaps are usually too narrow). Followed across the little gap that is left, its path gives a polarisation of 32.0 μC/cm² along −c and a barrier of 5.0 meV per atom, which are too unsure to be given as values. Each atom is taken straight to a nearby place of its kind in the reversed copy, so routes on which a group turns far, and most on which layers slide, aren't tried.", "The search went on to far references, which take a large shear, or a shift of over 1.2 Å for some atom or 0.56 Å as a root mean square. Their paths' values are printed only for comparison, since a real crystal may well not switch by so long a route.", "A far one, in space group I4/mmm, lies 160 meV per atom above the crystal. Its unrelaxed path's barrier is 160 meV per atom, and it carries 32.0 μC/cm².", "A far one, in space group P-1, lies 206 meV per atom above the crystal. It gives no polarisation, since it has no gap, or one under 0.15 eV, in r²SCAN+rVV10 (whose gaps are usually too narrow).", "The remaining notes are on the crystal's structure and ground state.", "In r²SCAN+rVV10, a gap as narrow as this crystal's is often half the real one, or less."]}, "run_times": {"this_property": ["r²SCAN+rVV10 relaxation, 6 runs (10 atoms): from 10 s (81 k-points, 6 steps) to 66 s (320 k-points, 6 steps) on 16 vCPUs, summing to 2.9 min.", "r²SCAN+rVV10 relaxation (10 atoms, 48 k-points, 5 steps): 17 s on 4 vCPUs (Intel Xeon).", "r²SCAN+rVV10 single point, 2 runs (10 atoms): 15 s (108 k-points) and 17 s (160 k-points) on 4 vCPUs (Intel Xeon).", "r²SCAN+rVV10 single point (10 atoms, 320 k-points): 26 s on 16 vCPUs (AMD EPYC).", "r²SCAN+rVV10 single point with band energies, 4 runs (10 atoms): from 6 s (81 k-points, bands at 38 k-points) to 11 s (96 k-points, bands at 42 k-points) on 16 vCPUs, summing to 34 s.", "r²SCAN+rVV10 single point with band energies, 5 runs (10 atoms): from 19 s (96 k-points, bands at 7 k-points) to 49 s (81 k-points, bands at 30 k-points) on 4 vCPUs (Intel Xeon), summing to 2.6 min.", "r²SCAN+rVV10 single point with Berry-phase polarisation, 14 runs (10 atoms, 5×5×5 k-mesh): 21 to 44 s each on 4 vCPUs (Intel Xeon), summing to 7.6 min.", "The learned potential PET-OMat, screening of polarisation-switching paths (10 atoms, 3 paths): 13 s on 4 vCPUs (Intel Xeon).", "Together these used 1.8 vCPU-hours."]}}